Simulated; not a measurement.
{"formula": "Nb12IrAu3", "space_group": "Pmmm", "property": "plasma frequency and Fermi velocity", "method": {"name": "r²SCAN", "program": "The DFT code and BoltzTraP2 26.3.1", "known_error": "In our tests on 28 metals, its plasma frequencies missed the measured ones by 13% in the median and were mostly too high, most of all in the magnets Fe and FeSn, at 1.7 and 2.6 times the measured."}, "notes": ["BoltzTraP2 interpolated the bands from 6084 irreducible k-points. The sums over the Fermi surface are at 300 K, without spin–orbit coupling. The plasma frequency is Drude's, unscreened. All electrons are taken to have one mean free path λ, which isn't calculated. Correlations that make electrons heavier are left out."], "structure": {"cell": {"a": 5.194, "b": 5.2, "c": 10.41}, "sites": [["Nb", "2i", 0.2554, 0, 0], ["Nb", "2j", 0.2503, 0, 0.5], ["Nb", "2r", 0, 0.5, 0.1208], ["Nb", "2r", 0, 0.5, 0.3738], ["Nb", "4v", 0.5, 0.254, 0.246], ["Ir", "1f", 0.5, 0.5, 0], ["Au", "1h", 0.5, 0.5, 0.5], ["Au", "2q", 0, 0, 0.2491]], "relaxed_in": "r²SCAN", "starting_structure": "a calculated one from the Materials Project"}, "values": {"plasma_frequency_eV": 2.69, "rms_fermi_velocity_1e5_m_per_s": 1.95, "resistivity_times_mean_free_path_1e-16_ohm_m2": 15.2, "lowest_plasma_frequency_eV": 2.62, "highest_plasma_frequency_eV": 2.75, "resistivity_times_mean_free_path_along_best_axis_1e-16_ohm_m2": 15.1, "resistivity_times_mean_free_path_along_worst_axis_1e-16_ohm_m2": 15.5}, "ground_state": {"method": "r²SCAN", "program": "dft", "energy_above_hull_meV_per_atom": 5, "magnetic_order": "none"}, "notes_on_the_results": {"notes": ["The plasma frequency is 2.75 eV along b, 2.69 along a and 2.62 along c, with a root mean square of 2.69. On their own k-mesh, these sums have 1.27 states per eV and atom at the Fermi level.", "The resistivity times λ is 15.1 × 10⁻¹⁶ Ω m² along c, 15.1 along b and 15.5 along a, with a harmonic mean of 15.2."]}, "run_times": {"this_property": ["r²SCAN single point with band energies, 18 runs (16 atoms, 180 k-points): from 12 s (bands at 64 k-points) to 85 s (bands at 1,014 k-points) on 16 vCPUs, summing to 13 min.", "BoltzTraP2, band interpolation and Boltzmann transport, 5 runs (16 atoms, 12 bands): from 4 s (64 irreducible k-points) to 41 s (2,197 irreducible k-points) on 4 vCPUs (AMD EPYC), summing to 65 s.", "BoltzTraP2, band interpolation and Boltzmann transport (16 atoms, 12 bands, 6,084 irreducible k-points): 2.0 min on 32 vCPUs (Intel Xeon).", "Together these used 4.7 vCPU-hours."]}}